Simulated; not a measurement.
{"formula": "WO(AsO4)", "space_group": "C2/c", "property": "effective masses", "method": {"name": "r²SCAN+U without spin–orbit coupling or phonons, as the bare bands' conductivity masses, averaged over each edge's carriers at 300 K", "program": "The DFT code and BoltzTraP2 26.3.1"}, "notes": ["A carrier's mass is the harmonic mean over directions.", "The distance to the next band is the least at one k-point, among the states within 0.1 eV of the edge.", "Spin–orbit coupling on its heavy atoms can change the masses markedly.", "The moments are held in their order, which a real crystal may have lost at 300 K. Another order, even of nearly the same energy, can halve or double a heavy mass.", "These masses can depend strongly on the U, and with the same U two codes differed by a quarter in one of our tests. Real carriers in such a crystal may hop as small polarons, which are left out.", "Coordinates of k are in the reciprocal axes of the conventional cell.", "The remaining notes are on the crystal's structure and ground state.", "The gap in r²SCAN+U may be too narrow, but a U on Mo or W can also open a gap in a crystal that is really a metal.", "The magnetic orders were compared without spin–orbit coupling, which is strong on W, and can change which is lowest.", "r²SCAN+U can choose the wrong magnetic order, or give one to a crystal that really has none.", "A U can give moments to a compound with one d electron that really has none, as it does the metal SrVO₃, and VO₂, whose ions really pair."], "caution": "Some of these results are doubtful; see the notes after them.", "structure": {"cell": {"a": 7.655, "b": 7.488, "c": 7.416, "beta": 120.37}, "sites": [["W", "4a", 0, 0, 0], ["As", "4e", 0, 0.3862, 0.25], ["O", "4e", 0, 0.9478, 0.25], ["O", "8f", 0.0261, 0.259, 0.4499], ["O", "8f", 0.1996, 0.4749, 0.8403]], "relaxed_in": "r²SCAN+U (U = 3 eV on W)", "starting_structure": "a calculated one from the Alexandria database"}, "values": {"electron_mass_mₑ": 1.0, "electron_masses_by_direction_mₑ": {"along c": 0.51, "normal to the bc plane": 1.5, "along b": 3.7}, "electron_density_of_states_mass_mₑ": 1.6, "effective_density_of_conduction_states_at_300_K_per_cm3": 4.9e+19, "conduction_bottom_at": "zone-boundary point k = (0.5, 0.5, 0)", "distance_to_the_next_conduction_band_of_its_spin_eV": 0.15, "hole_mass_mₑ": 5.5, "hole_masses_by_direction_mₑ": {"along b": 3.8, "at 9° from a": 4.1, "at 9° from the normal to the ab plane": 26}, "hole_density_of_states_mass_mₑ": 11, "effective_density_of_valence_states_at_300_K_per_cm3": 9.3e+20, "valence_top_at": "zone-boundary point k = (0.5, 0.5, −0.5)", "distance_to_the_next_valence_band_of_its_spin_eV": 2.0}, "ground_state": {"method": "r²SCAN+U", "program": "dft", "energy_above_hull_meV_per_atom": 88, "magnetic_order": "antiferromagnetic"}, "notes_on_the_results": {"on_the_method": {"known_error": "We have no test on magnets or on bands as narrow as its holes', whose masses depend strongly on the functional and the U, and whose real carriers often hop as small polarons."}}, "run_times": {"this_property": ["r²SCAN+U single point with band energies, 5 runs (14 atoms, 200 k-points, spin-polarised): from 28 s (bands at 148 k-points) to 52 s (bands at 320 k-points) on 16 vCPUs (AMD EPYC), summing to 2.9 min.", "BoltzTraP2, band interpolation and Boltzmann transport (14 atoms, 6 bands, 676 irreducible k-points): 14 s on 4 vCPUs (AMD EPYC).", "Together these used 47 vCPU-minutes."]}}